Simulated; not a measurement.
{"formula": "Lu2MgGe2", "space_group": "P4/mbm", "property": "plasma frequency and Fermi velocity", "method": {"name": "r²SCAN", "program": "The DFT code and BoltzTraP2 26.3.1", "known_error": "In our tests on 28 metals, its plasma frequencies missed the measured ones by 13% in the median and were mostly too high, most of all in the magnets Fe and FeSn, at 1.7 and 2.6 times the measured."}, "notes": ["BoltzTraP2 interpolated the bands from 644 irreducible k-points. The sums over the Fermi surface are at 300 K, without spin–orbit coupling. The plasma frequency is Drude's, unscreened. All electrons are taken to have one mean free path λ, which isn't calculated. Correlations that make electrons heavier are left out."], "values": {"plasma_frequency_eV": 2.93, "rms_fermi_velocity_1e5_m_per_s": 5.49, "resistivity_times_mean_free_path_1e-16_ohm_m2": 32.6, "lowest_plasma_frequency_eV": 2.57, "highest_plasma_frequency_eV": 3.53, "resistivity_times_mean_free_path_along_best_axis_1e-16_ohm_m2": 22.3, "resistivity_times_mean_free_path_along_worst_axis_1e-16_ohm_m2": 42.3}, "structure": {"cell": {"a": 7.101, "c": 4.137}, "sites": [["Lu", "4g", 0.1773, 0.6773, 0], ["Mg", "2b", 0, 0, 0.5], ["Ge", "4h", 0.3753, 0.8753, 0.5]], "relaxed_in": "r²SCAN", "starting_structure": "a calculated one from the Materials Project"}, "ground_state": {"method": "r²SCAN", "program": "dft", "energy_above_hull_meV_per_atom": 0, "magnetic_order": "none"}, "notes_on_the_results": {"notes": ["The plasma frequency is 2.57 eV in the ab plane and 3.53 along c, with a root mean square of 2.93. On their own k-mesh, these sums have 0.23 states per eV and atom at the Fermi level.", "The resistivity times λ is 42.3 × 10⁻¹⁶ Ω m² in the ab plane and 22.3 along c, with a harmonic mean of 32.6."]}, "run_times": {"this_property": ["r²SCAN single point with band energies (10 atoms, 216 k-points, bands at 48 k-points): 17 s on 4 vCPUs (AMD EPYC).", "r²SCAN single point with band energies, 6 runs (10 atoms, 216 k-points): from 14 s (bands at 252 k-points) to 27 s (bands at 644 k-points) on 16 vCPUs (AMD EPYC), summing to 1.9 min.", "BoltzTraP2, band interpolation and Boltzmann transport, 4 runs (10 atoms, 5 bands): from 4 s (48 irreducible k-points) to 8 s (644 irreducible k-points) on 4 vCPUs (AMD EPYC), summing to 20 s.", "Together these used 33 vCPU-minutes."]}}